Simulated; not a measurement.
{"formula": "Bi4Ge3O12", "space_group": "I-43d", "property": "the electronic and static permittivities, Born charges and optical vibrations at Γ", "method": {"name": "the dielectric response, starting from the crystal as relaxed in revPBE", "program": "our DFT code", "run_in": "revPBE", "as_run": ["Our DFT code calculated the response to a field and the vibrations at Γ by perturbation theory in revPBE, for the relaxed crystal."], "by_quantity": ["birefringence: revPBE, of the electrons alone, at long wavelengths; in size", "refractive index: revPBE, of the electrons alone, at long wavelengths"], "in_general": "Perturbation theory gives the electronic permittivity and, except in most magnets, the Born charges. Where it can't take the ground state's functional, another stands in. Harmonic vibrations give the ions' part. Against measurements, r²SCAN's electronic permittivity was typically 5% off (HSE06's 2%), at worst 31% high or 66% low, and the top frequency 3%. Across 120 crystals, r²SCAN's static permittivity was typically 4% off below 20, and 21% above. Our DFT code gives the electrons' response and force constants. A repeat uses VASP. Our own scripts take slopes where runs give only forces or Berry phases, impose symmetry and sum rules, find the modes, and apply Gonze and Lee's formulas."}, "notes": ["Our DFT code calculated the response to a field and the vibrations at Γ by perturbation theory in revPBE, for the relaxed crystal."], "structure": {"cell": {"a": 10.853}, "sites": [["Bi", "16c", 0.092, 0.092, 0.092], ["Ge", "12a", 0.375, 0, 0.25], ["O", "48e", 0.0401, 0.1228, 0.6808]], "relaxed_in": "revPBE", "starting_structure": "a measured one from the Crystallography Open Database"}, "values": {"electronic_permittivity": 4.4, "static_permittivity": 16.1, "refractive_index": 2.097, "birefringence": 0, "lowest_optical_vibration_at_Γ_in_cm⁻¹": 42, "highest_vibration_at_Γ_without_the_longitudinal_shift_in_cm⁻¹": 753, "highest_vibration_at_Γ_with_the_longitudinal_shift_in_cm⁻¹": 753}, "notes_on_the_results": {"notes": ["Electronic permittivity ε∞, with the ions held: 4.40. Well below the gap and above the vibrations, the mean gives a refractive index of 2.097.", "Born charges in e, as means over directions: Bi +4.14 (principal values +3.28, +4.57 and +4.57), Ge +3.74, O −2.32 (principal values −3.63, −2.28 and −1.04).", "Static permittivity, with the ions free and the cell held: 16.1. Of the 11.7 that the ions add to the mean, 4.88 comes from the vibration at 131 cm⁻¹ (kinetic energy 42% O, 31% Ge and 27% Bi), 1.88 from that at 343 cm⁻¹ (74% O and 25% Ge) and 1.59 from that at 52 cm⁻¹ (82% Bi). The polar vibrations' mean frequency, weighted by what each adds and taken over inverse squares, is 111 cm⁻¹.", "Optical vibrations at Γ, without the longitudinal shift, run from 42 to 753 cm⁻¹, and number 111. The lowest one's kinetic energy is 78% Bi and 15% O, and the highest one's 99% O. With the field that a long polar wave brings, the polar vibrations reach 752 cm⁻¹ at most, so the highest frequency is still the 753 of one that isn't polar."]}, "run_times": {"this_calculation": ["Our DFT code, revPBE DFPT Γ-point phonons, permittivity and Born charges with their ground state (38 atoms, 3×3×3 k-mesh): 6.6 min on 16 vCPUs (AMD EPYC)."]}}